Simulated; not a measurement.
{"formula": "SrYPt4Si4", "space_group": "P4mm", "property": "relaxed structure and formation energy", "method": {"name": "r²SCAN", "program": "our DFT code", "known_error": "On alloys and other crystals with few anions or none in our tests, it missed measured formation enthalpies by 0.05 eV per atom and volumes by 1.5% on average. Its competing phases and elements may have used one too. Put on one zero, their energies agreed within 0.13 meV per atom in nine of ten, but about one magnetic run in fifty ended in another state."}, "notes": ["A learned potential took the relaxation's first steps, and DFT finished it. No distortion of lower symmetry was looked for, except any that an order of spins or orbitals brings, so the crystal may be unstable against one.", "The values with spin–orbit coupling rest on a further run, with no atom moved. All the others leave it out. In our tests on six compounds, our DFT code and VASP differed by 0.01 eV per atom on average in the coupling's effect on the formation energy.", "The hull is built from a list of measured and predicted phases of these elements, in the same method. Most of those were relaxed by a learned potential and then loosely by DFT, which in a few left the potential's cell as it was.", "In our tests the cohesive energies of 22 transition metals missed by 0.4 eV per atom on average, and a compound carries its elements' errors in proportion.", "The states at the Fermi level are averaged over about 0.1 eV.", "A label such as Pt1 counts that element's sites, in the structure's order.", "Our list of phases has no other structure of this formula, so none was compared."], "structure": {"cell": {"a": 4.23, "c": 9.909}, "sites": [["Sr", "1a", 0, 0, 0], ["Y", "1b", 0.5, 0.5, 0.4893], ["Pt", "1a", 0, 0, 0.3745], ["Pt", "1b", 0.5, 0.5, 0.1283], ["Pt", "2c", 0.5, 0, 0.7404], ["Si", "1a", 0, 0, 0.6147], ["Si", "1b", 0.5, 0.5, 0.8731], ["Si", "2c", 0.5, 0, 0.2514]], "relaxed_in": "r²SCAN", "before_relaxation": {"source": "a calculated one, made by putting other elements into a structure from the Materials Project or the Crystallography Open Database and relaxing it with the learned potential PET-OMat", "space_group": "P4mm", "cell": {"a": 4.253, "c": 9.94}, "sites": [["Sr", "1a", 0, 0, 0], ["Y", "1b", 0.5, 0.5, 0.4891], ["Pt", "1a", 0, 0, 0.373], ["Pt", "1b", 0.5, 0.5, 0.1291], ["Pt", "2c", 0.5, 0, 0.7397], ["Si", "1a", 0, 0, 0.6124], ["Si", "1b", 0.5, 0.5, 0.8761], ["Si", "2c", 0.5, 0, 0.2518]]}}, "values": {"formation_energy_eV_per_atom": -1.071, "energy_above_hull_meV_per_atom": 15, "cohesive_energy_eV_per_atom": 5.8, "band_gap_eV": 0.0, "states_at_fermi_level_per_eV_per_atom": 0.41, "unenhanced_sommerfeld_coefficient_mJ_per_K2_per_mol_of_atoms": 0.97, "density_g_per_cm3": 10.01, "volume_Å3_per_atom": 17.73, "magnetic_order": "none", "formation_energy_with_spin_orbit_eV_per_atom": -1.059, "band_gap_with_spin_orbit_eV": 0.0, "states_at_fermi_level_with_spin_orbit_per_eV_per_atom": 0.41, "dimensions_of_bonding": 3, "is_polar": true, "nearest_neighbours_Å": {"Pt–Si": 2.38, "Y–Si": 3.17, "Sr–Si": 3.25}, "neighbours": {"Sr": "8 Si (4 at 3.25 and 4 at 3.27 Å) and 8 Pt (4 at 3.25 and 4 at 3.33 Å) [1 more Si at 3.82 Å]", "Y": "8 Si (4 at 3.17 and 4 at 3.24 Å) and 8 Pt (4 at 3.20 and 4 at 3.27 Å) [1 more Si at 3.80 Å]", "Pt1": "5 Si (1 at 2.38 and 4 at 2.44 Å) and 4 Y at 3.20 Å", "Pt2": "5 Si (4 at 2.44 and 1 at 2.53 Å) and 4 Sr at 3.25 Å", "Pt3": "4 Si (2 at 2.45 and 2 at 2.49 Å), 4 Pt at 2.99 Å, 2 Y at 3.27 Å and 2 Sr at 3.33 Å", "Si1": "5 Pt (1 at 2.38 and 4 at 2.45 Å) and 4 Y at 3.24 Å", "Si2": "5 Pt (4 at 2.49 and 1 at 2.53 Å) and 4 Sr at 3.25 Å", "Si3": "4 Pt at 2.44 Å, 4 Si at 2.99 Å, 2 Y at 3.17 Å and 2 Sr at 3.27 Å"}, "lowest_mixture_of_other_formulas": [{"formula": "SrPt2Si2", "space_group": "C2/c", "share_of_atoms": 0.5, "formation_energy_eV_per_atom": -1.004, "structure_is_from": "our own calculations"}, {"formula": "YPt2Si2", "space_group": "P4/nmm", "share_of_atoms": 0.5, "formation_energy_eV_per_atom": -1.167, "structure_is_from": "the Materials Project"}], "energy_above_that_mixture_meV_per_atom": 15}, "notes_on_the_results": {"notes": ["The formation energy is relative to fcc Sr (ferromagnetic in r²SCAN, unlike the real metal; the moments lower it by about 8 meV per atom), hcp Y (ferromagnetic in r²SCAN, unlike the real metal; the moments lower it by about 40 meV per atom), fcc Pt and diamond Si.", "No lower state came from starting with parallel or opposed spins."]}, "run_times": {"relaxation_and_ground_state": ["Our DFT code, r²SCAN single point, 9 runs (10 atoms): from 11 s (196 k-points, light settings) to 32 s (196 k-points, spin-polarised, light settings) on 4 vCPUs (AMD EPYC), summing to 2.7 min.", "Our DFT code, r²SCAN single point, 3 runs (20 atoms, spin-polarised, light settings): from 20 s (98 k-points) to 24 s (108 k-points) on 16 vCPUs (AMD EPYC), summing to 64 s.", "Our DFT code, r²SCAN relaxation (10 atoms, 256 k-points, 5 steps): 11 s on 16 vCPUs (AMD EPYC).", "Our DFT code, r²SCAN single point with band energies (10 atoms, 256 k-points, bands at 126 k-points): 15 s on 16 vCPUs (AMD EPYC).", "Our DFT code, r²SCAN single point with density of states (10 atoms, 147 k-points, 1,176-point k-mesh for the density of states): 22 s on 4 vCPUs (AMD EPYC).", "Our DFT code, r²SCAN+SOC single point with density of states (10 atoms, 147 k-points, 1,176-point k-mesh for the density of states): 36 s on 16 vCPUs (AMD EPYC).", "Together these used 46 vCPU-minutes."]}}